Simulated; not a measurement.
{"film": "Ir", "face": "Ir(111)", "precursor": "Ir(acac)(CO)2", "co_reactants": ["HCOOH"], "abbreviations": {"Hacac": "acetylacetone (enol), C5H8O2", "acac": "acetylacetonate, C5H7O2"}, "about": "A calculated cycle of thermal atomic layer deposition (ALD), in growth on one face of the film itself, so it says nothing of nucleation on another material. Its values are calculated, and use a measurement only where they say so. The precursor and the process may never have been tried, and volatility wasn't calculated. * marks an adsorbed species, (g) a gas and (s) a solid. Formulas show which atoms are joined, and no multiple bonds.", "caveat": "In rev-vdW-DF2's tests of this slab with Cl, CO and an adatom, a finer k-mesh than the energies' moved an energy of adsorption by up to 0.02 eV (1.0%), a wider cell (where the site was the same) by 0.05 eV (2.3%), and more held layers by 0.06 eV (2.9%), where the percentages are of those energies' mean size.", "series": ["Thermal ALD on Ir(111) with HCOOH, in which the metal's precursor changes", "Thermal ALD on Ir(111) from Ir(acac)(CO)2, in which the co-reactant changes", "Thermal ALD from Ir(acac)(CO)2 and HCOOH, in which the film or its face changes"], "conditions": "Ir(acac)(CO)2 at 10 Pa for 2 s, then HCOOH at 100 Pa for 10 s, each followed by 5 s in vacuum.", "method": {"slab": "The slab was cut from the crystal at rev-vdW-DF2's lattice (a = 3.859 Å), and is 11.1 Å thick, with its lowest 67% of atoms held.", "dft": "Plane-wave PAW DFT in our DFT code. Each adsorbed fragment and each step was calculated alone on a slab about 11 to 14 Å wide. Learned potentials proposed poses and paths, and rev-vdW-DF2 gave the structures and the adsorbates' harmonic vibrations. r²SCAN+rVV10, optB88-vdW and RPBE are single points on those. optB88-vdW is close kin to rev-vdW-DF2, so their agreement shows little. RPBE has no dispersion, and can leave a molecule unbound on those structures, which acts as a false barrier to its landing, so its kinetics means little for bulky precursors.", "network": "The steps were listed by rule: the loss of each ligand, the scissions of small fragments, chosen transfers of H and of ligands, and the ways to volatile products. A step outside that list may be faster. A metal complex or silane that any of our cycles doses is taken only in the pose in which it lands, even where a step makes it on the face. Some have a form that is lower by 0.2 to about 2 eV, so such a step can be far too slow. A larger ligand breaks down only by the one or two routes that a rough search with the learned potential PET-MAD found easiest, and takes H in one order. That choice matters: for one Ru precursor, adding other cycles' carbon fragments cut the growth 7 to 600 times, and the precursor's own deposition thousands of times.", "rates": "Harmonic transition-state theory, on the adsorbates' own modes less a saddle's lowest, with those under 50 cm⁻¹ raised to that, and ideal gases with their full entropy. There's no tunnelling, and equivalent paths count once. Diffusion and a molecule's landing in its adsorbed state are assumed to have no barrier. An atom joins or leaves a solid, with no barrier, as a bare adatom. On a flat face a lone one usually lies well above the solid, so the last ligand may leave more easily at a real step or island. A metal atom can also do so with one of the face's O, as at a kink, and in a further run with one halogen. Either can give etching, which may or may not be real. Where DFT's layers of a compound film's own elements, or of Al or Zn, gather into islands, atoms also pass straight between those and the solids, which can speed etching as well as growth, though a step's values are a lone adatom's. Other atoms first have to leave theirs.", "simulation": "Our own mean-field rate equations, with 15 sites a nm² and nothing fitted to measurements, ran from the clean face for up to 100 cycles. Residues can go on building up for thousands, so even a growth that isn't marked as still changing may later fall, or stop. By-products never return, one with a metal, Si or B but no C or H leaves no faster than its vapour pressure in that functional allows (where it isn't also a reactant, and the calculated solids and 100 Pa of O2 can make it up; RPBE's is often many powers of ten above the others', and can give false etching), and the face keeps its structure. In a cycle, residues stay on top and block the face, and a solid that their chemical potentials favour is only noted. The precursor was also run by itself, on the steps that all its cycles on this face share, and once more with its metal's carbides, nitrides, oxides and phosphides free to grow and one atomic layer of the film within reach. Any carbon of its own can also become graphite, with no barrier, in a third such run, and in no other. In those three its own O, and its N except on a nitride, are crowded as its other fragments are. No other solid has a surface of its own, so the model can miss the growth of an oxide that ends a real window. The cycles ended sooner only where they repeated exactly, or were very slow to integrate. Any others are marked as still changing if their deposit varied by over 5% plus 0.005 atoms a nm² in the last 30, unless they swing. A swing's mean can depend on the time steps. Bare foreign adatoms that are under 1e-20 a site name no solid, unless the face also holds islands of them, or bare carbon chains.", "crowding": "A fragment's binding weakens as in DFT's layers of it, or of one with the same two or more atoms other than H, and steeply beyond the densest, which a small cell can make too sharp for a large ligand. Any other, and NH3, is raised by the layer's spreading pressure times its van der Waals footprint, and if it's volatile by at most its binding. Any attraction in DFT's layers is left out, unless single atoms gather into islands. A gas with a calculated vapour pressure counts as volatile above 1e-4 Pa, a sharp switch that can itself start or stop the growth. Only this cycle's own layers lend their curves, so another cycle on this face may crowd the same fragment differently. A molecule that may lie on top of the layer takes almost no room, so one that evaporates slowly can pile up past a layer. A metal complex's saddle is raised as its reactants are, and any other by the mean of its two sides. There are no hydrogen bonds between unlike species, so NH3 and H2O are hindered too much. In 5678 of our rev-vdW-DF2 calculations of a fragment or a saddle in a layer of another, made after this rule was chosen, the mean rise was 0.52 eV, and 0.80 eV by this rule, whose mean error was 0.50 eV (77% of the rises' mean size). 40% of those layers were of O, CO, Cl or F, and 75% on pure metals. A full layer can jam, since a step's products need their whole size in it, which can give a false lack of growth. Growth can be very sensitive to those sizes: making one residue 7% smaller cut one cycle's a hundredfold, and giving fragments that differ only in H their own sizes, in place of one, moved some onsets by over 200 K, in several functionals alike. The model also assumes that H crowds only H, that bare metal atoms crowd only each other, that a co-reactant's own O, N, halogen, Si, B, Al or Zn species crowd only each other (but for O beside a halide or oxide precursor), and that all the rest crowd each other. In DFT's layers those groups do crowd each other. The assumption stands in for a real layer's defects and for reactions on top of it, so the groups' amounts can add up to more than a real face holds. One further run has a single group. Where a layer was calculated in two cells, and its lone fragment binds more strongly in the wider one than in the narrower, that gain is left out, as is any smaller repulsion."}, "checks_against_measurements": ["This model missed our pass mark against published processes (70% of each outcome right, and temperatures within 50 K, better than guessing their median and 75% in order). So did an earlier version, whose cases guided its changes. It ran at its own doses, on flat faces, and is fitted to no case, but wasn't built blind to any. Growth counted, self-limited or not, at any temperature that the paper tried, unless one foreign solid stayed favoured. The figures are rev-vdW-DF2's. Its new cases are too few for a pass. Of 6 processes that grew the metal, it grew it in 3, but all of those are just old cases with one more dose. In 6 that grew an oxide or a nitride, it grew no metal, but nothing else either. For 7 precursors, its temperatures of decomposition were a mean 219 K from the published ones (42% of the absolute temperature; +162 K with its sign), or 120 K (23%; +40 K) if their carbon can become graphite, against 85 K for guessing their median. Many of the published ones are only upper bounds, and one is disputed. On the old cases, which are no test of the changes, it grew the metal in 19 of the 24 that did (RPBE in 4, and rev-vdW-DF2 in 2 if every adsorbate crowds every other), and wrongly in 3 of the 11 that didn't. It was off by 78 K (16%; +58 K) in 18 lowest reported temperatures of growth, against 47 K for guessing, and by 267 K (50%; +255 K) in 8 of decomposition, or 126 K (24%; +37 K) with graphite, against 86 K. Temperatures outside 50 to 650 °C count as those ends, and without graphite 9 of the 15 precursors didn't decompose below 650 °C. Most of the processes that grew the metal burn the ligands of Ru, Rh or Ir, and none confirms the model's growth from a chloride, or of a silicide or an aluminide.", "Against the tabulated enthalpies of 26 whole reactions of 12 precursors (halides, carbonyls and RuO₄), for each molecule of precursor, the mean absolute error was 1.57 eV (47% of the mean size) in rev-vdW-DF2, 1.59 (47%) in r²SCAN+rVV10, 1.94 (57%) in optB88-vdW and 1.76 (52%) in RPBE. Every one was too far uphill in every method, so the methods' spread doesn't show this error. VASP repeated three of them in all but RPBE, and was a further 0.05 to 0.36 eV uphill (2% to 13% of the error). In rev-vdW-DF2, 93 differences between them of over 0.3 eV (5.1 on average) were 15% off, and 95% had the right sign. So rev-vdW-DF2 missed our pass mark (0.5 eV and 15%). For 3 that burn two precursors' ligands, the mean absolute error was 5.53 eV (8.9% of the mean size) in rev-vdW-DF2, 4.46 (7.1%) in r²SCAN+rVV10, 5.67 (9.1%) in optB88-vdW and 4.88 (7.8%) in RPBE. So rev-vdW-DF2 missed our pass mark (the same).", "Against 15 barriers of small molecules on Ru, Rh, Ir and NiAl, derived from measurements (three are those of functionals that match molecular beams, one of them RPBE), the mean absolute error was 0.41 eV (46% of the mean size) in rev-vdW-DF2, 0.50 (55%) in r²SCAN+rVV10, 0.35 (39%) in optB88-vdW and 0.16 (18%) in RPBE. On average rev-vdW-DF2 put the 7 from the gas 0.56 eV (77%) too low, the 5 splittings on the surface 0.29 eV (31%) too low and the 3 recombinations 0.28 eV (22%) too high. In rev-vdW-DF2, 29 differences between them of over 0.2 eV (0.87 on average) were 58% off, and 86% had the right sign. So rev-vdW-DF2 missed our pass mark (0.2 eV and 25%, with differences under 50% off and 85% right in sign). RPBE met it. Trends between faces are barely tested. No measured case had a halogen, a precursor or a large ligand, or was on Mo or a silicide.", "Against 9 binding energies of H, O and small molecules on Ru, Rh and Ir, derived from measurements, the mean absolute error was 0.33 eV (29% of the mean size) in rev-vdW-DF2, 0.49 (43%) in r²SCAN+rVV10, 0.33 (29%) in optB88-vdW and 0.29 (25%) in RPBE. In rev-vdW-DF2, all of them were too strong. RPBE's error is mostly that of NH₃ and two alkanes, which it binds too weakly or not at all. In rev-vdW-DF2, 7 differences between them of over 0.2 eV (0.61 on average) were 25% off, and 100% had the right sign. So rev-vdW-DF2 missed our pass mark (0.2 eV and 25%, with differences under 50% off and 85% right in sign). Trends between faces are barely tested. No measured case had a halogen, a precursor or a large ligand, or was on Mo or a compound."], "this_network": {"fragments": 54, "steps": {"with a saddle": 87, "with an estimated top": 2}, "layers": 12}, "how_steps_are_given": "Each functional's list is the reaction energy and the barrier (electronic, in eV), and log10 of the rate constant per second at 200, 300 and 400 °C. All are for the bare face, and count from reactants that lie apart, so crowding changes them. A rate is the constant times each reactant's coverage, and a landing's is for one site at its dose's pressure. The bonds and the prefactor are rev-vdW-DF2's, and the prefactor goes with the electronic barrier at 300 °C. The lists of fastest steps rank only scissions, chosen transfers and desorption, and not additions or most other reverse steps, which may be faster.", "cycle": {"simulation": "rev-vdW-DF2's at 275 °C", "outcome": "self-limited growth, with solid C favoured", "its last cycle's balance for each Ir atom, to two figures, without traces but with side reactions, which an endless supply of gas can make huge": "Ir(acac)(CO)2(g) + 7900 HCOOH(g) → Ir(s) + 0.71 C2H4(g) + 7800 CO2(g) + 0.095 C2H2(g) + 53 CO(g) + 7900 H2(g) + 46 H2O(g)", "route": "One closed route along that cycle's net flows, for one unit of Ir. Others run beside it, so its net reaction needn't be the balance.", "net": {"reaction": "Ir(acac)(CO)2(g) + 3 HCOOH(g) → Ir(s) + 10 CO(g) + 13/2 H2(g)", "electronic energy, and free energy at 200, 300 and 400 °C with each gas at 1 bar, in eV": {"rev-vdW-DF2": [11.88, 1.67, -0.06, -1.81], "r²SCAN+rVV10": [12.94, 2.74, 1.0, -0.74], "optB88-vdW": [11.29, 1.08, -0.65, -2.4], "RPBE": [10.4, 0.2, -1.54, -3.28]}, "agreement": "The functionals disagree on the sign at 300 °C, where they differ by up to 2.54 eV, or 313% of its mean size.", "by_other_methods": {"about": "Enthalpy at 298 K, partly from measurement. The gases and the solid's free atoms are in each method, in Gaussians, with rev-vdW-DF2's vibrations. The atoms condense by their elements' measured enthalpies of sublimation (CRC Handbook, 2000), and a compound forms from its elements in rev-vdW-DF2. It has no spin–orbit coupling, whose lowering of a heavy atom would put deposition further downhill. No rate or simulation uses it. Against the tabulated enthalpies of 12 reductions of gaseous halides and oxides by H₂, the mean absolute error was 0.46 eV (20% of the mean size) in ωB97M-V, 0.55 (23%) in ωB97M(2) and 0.35 (15%) in CCSD(T). So ωB97M-V missed our pass mark (0.5 eV and 15%). On the 26 reactions by which the slabs' methods were checked, the mean absolute error was 0.72 eV (21% of the mean size) in ωB97M-V, 0.85 (25%) in ωB97M(2) and 0.32 (9.4%) in CCSD(T). On the 3 that burn ligands, the mean absolute error was 1.68 eV (2.7% of the mean size) in ωB97M-V, 1.68 (2.7%) in ωB97M(2) and 0.32 (2.1%) in CCSD(T) (on the 1 that gave a value). No scored case had Rh or Ir.", "enthalpy_at_25_°C_eV": {"CCSD(T)": 7.14, "ωB97M-V": 7.5, "ωB97M(2)": 7.97}}}, "doses": [{"dose": "Ir(acac)(CO)2", "sum": "Ir(acac)(CO)2(g) + C* → Ir(s) + 2 CH3C(C)O* + 2 CO(g) + 1/2 H2(g)", "steps": [{"step": "Ir(acac)(CO)2(g) → Ir(acac)(CO)2*", "rev-vdW-DF2": [-2.99, 0.0, 3.6, 3.6, 3.6], "r²SCAN+rVV10": [-3.57, 0.0, 3.6, 3.6, 3.6], "optB88-vdW": [-3.0, 0.0, 3.6, 3.6, 3.6], "RPBE": [-0.96, 0.0, 3.6, 3.6, 3.6]}, {"step": "Ir(acac)(CO)2* → Ir(acac)(CO)* + CO*", "rev-vdW-DF2": [-0.07, 0.42, 7.6, 8.3, 8.8], "r²SCAN+rVV10": [-0.07, 0.35, 8.3, 8.9, 9.4], "optB88-vdW": [-0.08, 0.45, 7.3, 8.1, 8.6], "RPBE": [-0.33, 0.79, 3.7, 5.1, 6.1], "bonds_at_the_saddle": "Ir–C 2.91 Å", "log10_prefactor": 12.0}, {"step": "Ir(acac)(CO)* → Ir(CO)* + acac*", "rev-vdW-DF2": [0.37, 0.75, 4.7, 6.1, 7.0], "r²SCAN+rVV10": [0.31, 0.64, 6.0, 7.1, 7.8], "optB88-vdW": [0.47, 0.78, 4.4, 5.8, 6.8], "RPBE": [0.86, 1.25, -0.5, 1.7, 3.3], "bonds_at_the_saddle": "Ir–O 2.97 Å", "log10_prefactor": 12.7}, {"step": "acac* → CH3C(O)CC(CH3)O* + H*", "rev-vdW-DF2": [-0.39, 0.5, 9.4, 10.2, 10.7], "r²SCAN+rVV10": [-0.48, 0.52, 9.2, 10.0, 10.5], "optB88-vdW": [-0.36, 0.51, 9.2, 10.0, 10.6], "RPBE": [-0.46, 0.32, 11.2, 11.7, 12.0], "bonds_at_the_saddle": "C–H 1.48 Å", "log10_prefactor": 14.5}, {"step": "CH3C(O)CC(CH3)O* → CH3C(C)O* + CH3CO*", "rev-vdW-DF2": [-0.19, 0.73, 5.0, 6.3, 7.1], "r²SCAN+rVV10": [-0.17, 0.74, 4.9, 6.2, 7.1], "optB88-vdW": [-0.17, 0.83, 4.0, 5.4, 6.4], "RPBE": [-0.48, 0.88, 3.5, 5.0, 6.0], "bonds_at_the_saddle": "C–C 1.90 Å", "log10_prefactor": 12.7}, {"step": "CH3CO* + C* → CH3C(C)O*", "rev-vdW-DF2": [0.16, 0.79, 4.0, 5.4, 6.4], "r²SCAN+rVV10": [0.36, 0.89, 3.0, 4.6, 5.7], "optB88-vdW": [0.11, 0.82, 3.7, 5.2, 6.3], "RPBE": [-0.12, 0.83, 3.6, 5.1, 6.2], "bonds_at_the_saddle": "C–C 1.96 Å", "log10_prefactor": 12.4}, {"step": "Ir(CO)* → Ir* + CO*", "rev-vdW-DF2": [0.11, 0.48, 7.4, 8.2, 8.8], "r²SCAN+rVV10": [0.08, 0.45, 7.6, 8.4, 9.0], "optB88-vdW": [0.12, 0.52, 6.9, 7.9, 8.5], "RPBE": [0.26, 0.73, 4.7, 6.0, 7.0], "bonds_at_the_saddle": "Ir–C 2.27 Å", "log10_prefactor": 12.4}, {"step": "CO* → CO(g)", "times": "2", "rev-vdW-DF2": [2.18, 2.18, -6.5, -2.7, 0.0], "r²SCAN+rVV10": [2.43, 2.43, -9.2, -4.8, -1.8], "optB88-vdW": [2.13, 2.13, -6.0, -2.3, 0.4], "RPBE": [1.8, 1.8, -2.5, 0.7, 2.9], "log10_prefactor": 16.5}, {"step": "2 H* → H2*", "times": "1/2", "rev-vdW-DF2": [0.96, 1.01, 4.0, 6.0, 7.3], "r²SCAN+rVV10": [1.18, 1.19, 2.2, 4.4, 6.0], "optB88-vdW": [0.88, 0.95, 4.7, 6.5, 7.8], "RPBE": [0.77, 0.93, 4.9, 6.7, 7.9], "bonds_at_the_saddle": "H–H 0.76 Å", "log10_prefactor": 14.9}, {"step": "H2* → H2(g)", "times": "1/2", "rev-vdW-DF2": [0.05, 0.05, 11.1, 11.0, 11.0], "r²SCAN+rVV10": [0.06, 0.06, 11.0, 10.9, 10.9], "optB88-vdW": [0.06, 0.06, 11.0, 10.9, 10.9], "RPBE": [-0.02, 0.0, 11.8, 11.6, 11.5], "log10_prefactor": 11.4}, {"step": "Ir* → Ir(s)", "reaction_energy_eV": {"rev-vdW-DF2": -1.83, "r²SCAN+rVV10": -1.93, "optB88-vdW": -1.73, "RPBE": -1.72}}]}, {"dose": "HCOOH", "sum": "2 CH3C(C)O* + 3 HCOOH(g) → 8 CO(g) + 6 H2(g) + C*", "steps": [{"step": "CH3C(C)O* → CH3CO* + C*", "times": "2", "rev-vdW-DF2": [-0.16, 0.63, 5.1, 6.3, 7.0], "r²SCAN+rVV10": [-0.36, 0.52, 6.3, 7.2, 7.8], "optB88-vdW": [-0.11, 0.71, 4.3, 5.6, 6.5], "RPBE": [0.12, 0.95, 1.7, 3.4, 4.6], "bonds_at_the_saddle": "C–C 1.96 Å", "log10_prefactor": 11.8}, {"step": "HCOOH(g) → HCOOH*", "times": "3", "rev-vdW-DF2": [-0.74, 0.0, 5.1, 5.0, 5.0], "r²SCAN+rVV10": [-0.96, 0.0, 5.1, 5.0, 5.0], "optB88-vdW": [-0.75, 0.0, 5.1, 5.0, 5.0], "RPBE": [-0.06, 0.0, 1.6, 1.7, 1.7]}, {"step": "CH3CO* → CH2CO* + H*", "times": "2", "rev-vdW-DF2": [0.23, 0.95, 3.2, 4.7, 5.8], "r²SCAN+rVV10": [0.11, 0.88, 3.9, 5.4, 6.4], "optB88-vdW": [0.33, 1.08, 1.8, 3.5, 4.8], "RPBE": [0.49, 1.19, 0.6, 2.6, 4.0], "bonds_at_the_saddle": "C–H 1.48 Å", "log10_prefactor": 13.1}, {"step": "CH2CO* → CHCO* + H*", "times": "2", "rev-vdW-DF2": [-0.23, 0.38, 10.8, 11.3, 11.7], "r²SCAN+rVV10": [-0.17, 0.45, 10.1, 10.7, 11.2], "optB88-vdW": [-0.22, 0.42, 10.3, 10.9, 11.4], "RPBE": [-0.35, 0.26, 12.1, 12.4, 12.6], "bonds_at_the_saddle": "C–H 1.43 Å", "log10_prefactor": 14.7}, {"step": "HCOOH* → HCO* + OH*", "times": "3", "rev-vdW-DF2": [0.11, 0.39, 7.9, 8.6, 9.0], "r²SCAN+rVV10": [0.0, 0.32, 8.6, 9.2, 9.6], "optB88-vdW": [0.12, 0.39, 7.9, 8.5, 9.0], "RPBE": [0.38, 0.68, 4.8, 6.0, 6.9], "bonds_at_the_saddle": "C–O 1.95 Å", "log10_prefactor": 12.0}, {"step": "CHCO* → CO* + CH*", "times": "2", "rev-vdW-DF2": [-1.31, 0.41, 9.4, 10.1, 10.6], "r²SCAN+rVV10": [-1.49, 0.37, 9.9, 10.5, 10.9], "optB88-vdW": [-1.3, 0.44, 9.2, 9.9, 10.4], "RPBE": [-1.37, 0.39, 9.6, 10.3, 10.8], "bonds_at_the_saddle": "C–C 1.66 Å", "log10_prefactor": 13.7}, {"step": "HCO* → CO* + H*", "times": "6", "rev-vdW-DF2": [-1.07, 0.51, 8.8, 9.6, 10.2], "r²SCAN+rVV10": [-1.16, 0.61, 7.7, 8.8, 9.5], "optB88-vdW": [-1.07, 0.5, 8.9, 9.7, 10.3], "RPBE": [-1.24, 0.36, 10.4, 10.9, 11.3], "bonds_at_the_saddle": "C–H 1.18 Å", "log10_prefactor": 14.1}, {"step": "CO* → CO(g)", "times": "8", "values": "as above"}, {"step": "CH* + OH* → CHOH*", "times": "3", "rev-vdW-DF2": [0.32, 0.92, 3.3, 5.1, 6.3], "r²SCAN+rVV10": [0.46, 1.02, 2.3, 4.2, 5.5], "optB88-vdW": [0.25, 0.87, 3.8, 5.5, 6.6], "RPBE": [0.06, 0.84, 4.1, 5.7, 6.8], "bonds_at_the_saddle": "C–O 2.06 Å", "log10_prefactor": 13.1}, {"step": "CHOH* → HCO* + H*", "times": "3", "rev-vdW-DF2": [-0.3, 0.39, 10.2, 10.6, 11.0], "r²SCAN+rVV10": [-0.4, 0.44, 9.7, 10.2, 10.6], "optB88-vdW": [-0.29, 0.4, 10.1, 10.6, 10.9], "RPBE": [-0.14, 0.45, 9.6, 10.1, 10.5], "bonds_at_the_saddle": "O–H 1.40 Å", "log10_prefactor": 14.1}, {"step": "C* + H* → CH*", "rev-vdW-DF2": [-0.47, 0.63, 6.5, 7.6, 8.4], "r²SCAN+rVV10": [-0.37, 0.68, 6.0, 7.2, 8.1], "optB88-vdW": [-0.5, 0.66, 6.2, 7.3, 8.2], "RPBE": [-0.54, 0.62, 6.6, 7.7, 8.5], "bonds_at_the_saddle": "C–H 1.53 Å", "log10_prefactor": 13.2}, {"step": "2 H* → H2*", "times": "6", "values": "as above"}, {"step": "H2* → H2(g)", "times": "6", "values": "as above"}]}]}, "competing_reactions": {"fastest_steps_of_each_reactant_and_ligand": {"Ir(acac)(CO)2*": [{"step": "Ir(acac)(CO)2* → Ir(acac)(CO)* + CO*", "values": "as above"}, {"step": "Ir(acac)(CO)2* → Ir(CH3C(O)CC(CH3)O)(CO)2* + H*", "rev-vdW-DF2": [-0.22, 1.02, 3.0, 4.6, 5.7], "r²SCAN+rVV10": [-0.32, 0.99, 3.4, 4.9, 6.0], "optB88-vdW": [-0.03, 1.22, 0.9, 2.8, 4.2], "RPBE": [0.31, 1.53, -2.5, 0.1, 1.9], "bonds_at_the_saddle": "C–H 1.48 Å", "log10_prefactor": 13.6}, {"step": "Ir(acac)(CO)2* → Ir(CO)2* + acac*", "note": "Its top is the highest of several saddles.", "rev-vdW-DF2": [0.35, 1.16, 0.5, 2.6, 4.1], "r²SCAN+rVV10": [0.35, 1.17, 0.5, 2.6, 4.0], "optB88-vdW": [0.43, 1.21, 0.0, 2.2, 3.7], "RPBE": [0.48, 1.47, -2.7, -0.1, 1.8], "bonds_at_the_saddle": "Ir–O 2.51 Å", "log10_prefactor": 12.8}, {"step": "Ir(acac)(CO)2* → Ir(acac)(CO)2(g)", "rev-vdW-DF2": [2.99, 2.99, -12.9, -7.4, -3.6], "r²SCAN+rVV10": [3.57, 3.57, -19.0, -12.5, -7.9], "optB88-vdW": [3.0, 3.0, -13.0, -7.5, -3.7], "RPBE": [0.96, 0.96, 8.7, 10.4, 11.5], "log10_prefactor": 18.9}], "HCOOH*": [{"step": "acac* + HCOOH* → Hacac* + HCOO*", "rev-vdW-DF2": [-0.51, 0.07, 12.2, 12.2, 12.2], "r²SCAN+rVV10": [-0.66, 0.07, 12.3, 12.3, 12.3], "optB88-vdW": [-0.51, 0.04, 12.6, 12.5, 12.5], "RPBE": [-0.28, 0.16, 11.2, 11.4, 11.5], "bonds_at_the_saddle": "O–H 1.17 Å, O–H 1.25 Å", "log10_prefactor": 12.9}, {"step": "HCOOH* → HCOO* + H*", "rev-vdW-DF2": [-0.62, 0.39, 10.0, 10.5, 10.9], "r²SCAN+rVV10": [-0.78, 0.41, 9.8, 10.3, 10.7], "optB88-vdW": [-0.63, 0.37, 10.2, 10.7, 11.0], "RPBE": [-0.43, 0.43, 9.6, 10.2, 10.6], "bonds_at_the_saddle": "O–H 1.61 Å", "log10_prefactor": 14.0}, {"step": "HCOOH* → HCOOH(g)", "rev-vdW-DF2": [0.74, 0.74, 9.2, 10.4, 11.3], "r²SCAN+rVV10": [0.96, 0.96, 6.8, 8.5, 9.6], "optB88-vdW": [0.75, 0.75, 9.0, 10.3, 11.2], "RPBE": [0.06, 0.06, 13.0, 13.1, 13.1], "log10_prefactor": 16.9}], "acac*": [{"step": "acac* + HCOOH* → Hacac* + HCOO*", "values": "as above"}, {"step": "acac* → CH3C(O)CC(CH3)O* + H*", "values": "as above"}, {"step": "acac* → CH3C(CH)O* + CH3CO*", "rev-vdW-DF2": [-0.71, 0.39, 9.1, 9.8, 10.3], "r²SCAN+rVV10": [-0.8, 0.41, 9.0, 9.7, 10.2], "optB88-vdW": [-0.7, 0.37, 9.3, 10.0, 10.4], "RPBE": [-0.94, 0.36, 9.5, 10.1, 10.6], "bonds_at_the_saddle": "C–C 2.10 Å", "log10_prefactor": 13.2}], "CO*": [{"step": "CO* → CO(g)", "values": "as above"}, {"step": "CO* → C* + O*", "rev-vdW-DF2": [1.25, 3.12, -20.5, -14.8, -10.8], "r²SCAN+rVV10": [1.18, 3.24, -21.8, -15.9, -11.8], "optB88-vdW": [1.36, 3.23, -21.7, -15.8, -11.7], "RPBE": [1.66, 3.49, -24.5, -18.1, -13.6], "bonds_at_the_saddle": "C–O 1.82 Å", "log10_prefactor": 12.6}]}, "the_precursor_alone": {"about": "One dose and purge of the precursor on the clean face at 400 °C, in rev-vdW-DF2's simulation.", "gases_given_off_less_taken_up_per_nm2": {"CO(g)": 46, "H2(g)": 26, "C2H2(g)": 14, "Ir(acac)(CO)2(g)": -12, "CH2CO(g)": 0.66}, "left_on_each_nm2": {"C*": 3.1, "CH*": 1.4, "C2*": 0.85, "CHC*": 0.3}, "one_of_its_routes": "Ir(acac)(CO)2(g) → Ir(s) + 3/2 C2H2(g) + 4 CO(g) + 2 H2(g)", "steps": [{"step": "Ir(acac)(CO)2(g) → Ir(acac)(CO)2*", "values": "as above"}, {"step": "Ir(acac)(CO)2* → Ir(acac)(CO)* + CO*", "values": "as above"}, {"step": "Ir(acac)(CO)* → Ir(acac)* + CO*", "rev-vdW-DF2": [-0.04, 0.33, 8.7, 9.2, 9.6], "r²SCAN+rVV10": [-0.18, 0.22, 9.8, 10.1, 10.4], "optB88-vdW": [0.06, 0.34, 8.5, 9.1, 9.5], "RPBE": [0.39, 0.83, 3.3, 4.8, 5.9], "bonds_at_the_saddle": "Ir–C 2.63 Å", "log10_prefactor": 12.1}, {"step": "Ir(acac)* → Ir(CH3C(O)CC(CH3)O)* + H*", "rev-vdW-DF2": [-0.18, 0.9, 5.1, 6.5, 7.6], "r²SCAN+rVV10": [-0.25, 0.91, 4.9, 6.4, 7.5], "optB88-vdW": [-0.1, 0.95, 4.4, 6.0, 7.2], "RPBE": [0.08, 1.09, 3.0, 4.9, 6.1], "bonds_at_the_saddle": "C–H 1.50 Å", "log10_prefactor": 14.4}, {"step": "Ir(CH3C(O)CC(CH3)O)* → Ir* + CH3C(O)CC(CH3)O*", "rev-vdW-DF2": [0.32, 0.93, 3.7, 5.5, 6.7], "r²SCAN+rVV10": [0.33, 0.97, 3.3, 5.1, 6.4], "optB88-vdW": [0.27, 0.83, 4.8, 6.3, 7.4], "RPBE": [0.18, 0.78, 5.3, 6.7, 7.8], "bonds_at_the_saddle": "Ir–O 2.68 Å", "log10_prefactor": 13.6}, {"step": "CH3C(O)CC(CH3)O* → CH3C(C)O* + CH3CO*", "values": "as above"}, {"step": "CH3C(C)O* → CH3CO* + C*", "values": "as above"}, {"step": "CH3CO* → CH2CO* + H*", "times": "2", "values": "as above"}, {"step": "CH2CO* → CHCO* + H*", "times": "2", "values": "as above"}, {"step": "CHCO* → CO* + CH*", "times": "2", "values": "as above"}, {"step": "CO* → CO(g)", "times": "4", "values": "as above"}, {"step": "C* + H* → CH*", "values": "as above"}, {"step": "2 CH* → C2H2*", "times": "3/2", "rev-vdW-DF2": [0.63, 1.26, -0.6, 1.8, 3.5], "r²SCAN+rVV10": [0.71, 1.31, -1.2, 1.3, 3.0], "optB88-vdW": [0.56, 1.23, -0.3, 2.0, 3.6], "RPBE": [0.58, 1.23, -0.3, 2.0, 3.6], "bonds_at_the_saddle": "C–C 2.33 Å", "log10_prefactor": 12.9}, {"step": "C2H2* → C2H2(g)", "times": "3/2", "rev-vdW-DF2": [3.06, 3.06, -14.7, -9.2, -5.3], "r²SCAN+rVV10": [3.38, 3.38, -18.1, -12.0, -7.7], "optB88-vdW": [2.89, 2.89, -13.0, -7.7, -4.0], "RPBE": [2.31, 2.31, -6.8, -2.6, 0.3], "log10_prefactor": 17.7}, {"step": "2 H* → H2*", "times": "2", "values": "as above"}, {"step": "H2* → H2(g)", "times": "2", "values": "as above"}, {"step": "Ir* → Ir(s)", "values": "as above"}]}, "by_thermodynamics": {"about": "Each reactant's most favourable overall reaction by itself or with the film, whatever its rate, among the calculated solids and this network's gases, by rev-vdW-DF2's free energy at 300 °C.", "Ir(acac)(CO)2": {"reaction": "Ir(acac)(CO)2(g) → Ir(s) + 13/4 C(s) + 2 CO2(g) + 7/4 CH4(g)", "electronic energy, and free energy at 200, 300 and 400 °C with each gas at 1 bar, in eV": {"rev-vdW-DF2": [-2.57, -4.21, -4.52, -4.82], "r²SCAN+rVV10": [-2.59, -4.23, -4.54, -4.84], "optB88-vdW": [-2.44, -4.08, -4.39, -4.69], "RPBE": [-2.17, -3.81, -4.12, -4.43]}, "agreement": "The functionals agree on the sign at 300 °C, where they differ by up to 0.42 eV, or 10% of its mean size."}, "HCOOH": {"reaction": "HCOOH(g) → 3/4 CO2(g) + 1/4 CH4(g) + 1/2 H2O(g)", "electronic energy, and free energy at 200, 300 and 400 °C with each gas at 1 bar, in eV": {"rev-vdW-DF2": [-0.48, -0.78, -0.84, -0.9], "r²SCAN+rVV10": [-0.51, -0.81, -0.87, -0.93], "optB88-vdW": [-0.5, -0.8, -0.86, -0.92], "RPBE": [-0.62, -0.92, -0.98, -1.04]}, "agreement": "The functionals agree on the sign at 300 °C, where they differ by up to 0.14 eV, or 16% of its mean size."}}, "decomposition_in_the_gas": {"method": "Single points in Gaussian bases in our DFT code, on PBE0-D3(BJ) structures, for the single steps that a search with the learned potential OrbMol-v2 found likeliest. Saddles have transition-state theory's rates, and bonds that break without one a ceiling, from rejoining at every collision. The rates are for 10 Pa of the vapour in 100 Pa of N2, and are forward ones alone, so less is lost where the products rejoin. Surfaces, chains and routes of several steps aren't counted, and can be far faster. Against 5 measured rates of silanes' and aluminium alkyls' eliminations at high pressure, the rates were off by a mean factor of 18.1 in ωB97M-V, 19.8 in PBE0-D3(BJ) and 86.0 in r²SCAN-D4. As free-energy barriers, in ωB97M-V, 8 differences between them of over 0.2 eV (0.68 on average) were 29% off, and 100% had the right sign. So ωB97M-V missed our pass mark (tenfold, with differences under 50% off and 85% right in sign). No transition metal's rate was checked, nor the slowing at low pressure. These rates aren't in the simulation.", "Ir(acac)(CO)2": {"fastest_at_400_°C": "Ir(acac)(CO)2 → Ir(acac)(CO) + CO", "log10 of a ceiling on the calculated channels' forward rate per second at 200, 300 and 400 °C": {"ωB97M-V": [-11.7, -6.4, -2.7], "PBE0-D3(BJ)": [-14.8, -9.0, -5.0], "r²SCAN-D4": [-15.8, -9.8, -5.7], "ωB97M(2)": [-13.8, -8.1, -4.2], "CCSD(T)": [-12.9, -7.4, -3.6]}}, "HCOOH": {"fastest_at_400_°C": "HCOOH → H2O + CO", "log10 of the calculated channels' forward rate per second at 200, 300 and 400 °C": {"ωB97M-V": [-18.4, -13.1, -9.4], "PBE0-D3(BJ)": [-18.0, -12.8, -9.1], "r²SCAN-D4": [-16.7, -11.7, -8.2], "ωB97M(2)": [-18.3, -13.0, -9.3], "CCSD(T)": [-18.4, -13.1, -9.3]}}}}, "simulated_growth": {"about": "Simulated every 25 °C. Growth is the metal's atoms a nm² in the last cycle, and counts from 0.15. It's unlimited, as in chemical vapour deposition, if it's over 30 or if a dose of the precursor by itself still deposits over a quarter as much after 200 to 1,900 s of it, on the shared steps, which lack any traps or routes that this cycle's add. That deposit may then still be changing, by tenfold or more. What one reactant deposits otherwise is named at about that share, and etching is a net loss of the metal. Such rates assume an endless supply of gas. Self-limited growth needn't be saturated, since the cycle may clear the residues that stop a reactant by itself. A window is where growth is self-limited, the metal's share of the deposit is within 9 at.% of the film's, the precursor doesn't go on depositing with its residues, and no foreign solid is named. One is named only if it's favoured at the end of every dose (in unlimited growth, of the precursor's), among the elements and the incomplete set of compounds, nearly all binary, that were calculated. The face also has to hold over one atom a nm² of each of its foreign elements, even if only in whole ligands, so a solid may be favoured within a window too. Of several, the one that gains most for each of its atoms is named, though another may be more stable. All four functionals put every checked deposition from a halide, a carbonyl or RuO4 too far uphill, by about half of its enthalpy's mean size, so a lack of growth, or etching, may be false even where they agree.", "doubt": "The precursor's carbon has no sink in the model's main runs, so any that stays shuts the face, and limits the growth by assumption. A lack of deposition by the precursor alone, or a window's upper end, is therefore no sign that it's stable. In the other limit, if its carbon can also become graphite with no barrier, which may be too easy, the precursor alone first goes on depositing at 175 °C in rev-vdW-DF2. Only bare C atoms and chains become graphite, so any other fragments can jam the face, and delay that by over 100 K.", "rev-vdW-DF2": {"outcomes": {"50 to 200 °C": "no growth of Ir, with solid C favoured", "225 to 300 °C": "self-limited growth, with solid C favoured", "325 to 650 °C": "unlimited growth, with solid C favoured"}, "°C": [100, 150, 200, 250, 300, 350, 400], "Ir in a cycle": [0, 0.0065, 0.071, 0.64, 2.9, 4.9, 12], "Ir from the precursor alone, with no sink for its carbon": [0, 0.015, 0, 0.018, 0.36, 2.4, 8.9], "Ir from the precursor alone, if its residues can form solids, and its carbon graphite, with no barrier": [0, 0.11, 1.5, 22, 220, 1600, 8200], "C left in broken ligands by its first dose": [6.7, 5.9, 7.4, 13, 13, 8.8, 6.8], "at_200_°C_where_the_cycles_give_no_growth": {"left_on_each_nm2": {"CH*": 7.3, "CCO*": 0.88, "CH3C*": 0.35, "CH2C*": 0.26}, "most_limiting_step": "CH2CH* + H* → C2H4*, in the dose and purge of HCOOH. Its barrier on the bare face is 0.45 eV. Made ten times faster both ways, it raises the growth a few cycles later from 0.071 to 0.45, the most of 34 tried that pile up no residue. Over the last 20 of 200 more cycles the mean growth is 0.45 with that haste, and 0.071 without."}}, "r²SCAN+rVV10": {"outcomes": {"50 to 225 °C": "no growth of Ir, with solid C favoured", "250 to 350 °C": "self-limited growth, with solid C favoured", "375 to 650 °C": "unlimited growth, with solid C favoured"}, "°C": [100, 150, 200, 250, 300, 350, 400], "Ir in a cycle": [0, 0, 0.018, 0.28, 2.0, 4.1, 10], "Ir from the precursor alone, with no sink for its carbon": [0, 0.0058, 0, 0, 0.11, 0.95, 7.5], "Ir from the precursor alone, if its residues can form solids, and its carbon graphite, with no barrier": [0, 0.021, 0.37, 4.4, 47, 370, 2200], "C left in broken ligands by its first dose": [7.5, 6.3, 5.0, 8.2, 10, 9.7, 8.7], "at_225_°C_where_the_cycles_give_no_growth": {"left_on_each_nm2": {"CH*": 7.6, "CCO*": 0.95, "CH3C*": 0.69, "CO*": 0.14}, "most_limiting_step": "CH2CH* + H* → C2H4*, in the dose and purge of HCOOH. Its barrier on the bare face is 0.45 eV. Made ten times faster both ways, it raises the growth a few cycles later from 0.074 to 0.53, the most of 33 tried that pile up no residue. Over the last 20 of 200 more cycles the mean growth is 0.54 with that haste, and 0.074 without."}}, "optB88-vdW": {"outcomes": {"50 to 200 °C": "no growth of Ir, with solid C favoured", "225 to 300 °C": "self-limited growth, with solid C favoured", "325 °C": "self-limited growth", "350 to 650 °C": "unlimited growth, with solid C favoured"}, "°C": [100, 150, 200, 250, 300, 350, 400], "Ir in a cycle": [0.011, 0, 0.071, 1.4, 3.7, 4.4, 9.6], "Ir from the precursor alone, with no sink for its carbon": [0, 0.008, 0, 0.0073, 0.21, 1.9, 8.3], "Ir from the precursor alone, if its residues can form solids, and its carbon graphite, with no barrier": [0, 0.12, 2.1, 33, 340, 2400, 12000], "still_changing_in_the_last_cycle": "100 °C", "C left in broken ligands by its first dose": [7.3, 6.3, 11, 16, 16, 12, 5.7], "at_200_°C_where_the_cycles_give_no_growth": {"left_on_each_nm2": {"CH*": 4.0, "CH3C*": 2.2, "CH2C*": 1.2, "O*": 0.53}, "most_limiting_step": "CH2CH* + H* → C2H4*, in the dose and purge of HCOOH. Its barrier on the bare face is 0.48 eV. Made ten times faster both ways, it raises the growth a few cycles later from 0.071 to 0.46, the most of 33 tried that pile up no residue. Over the last 20 of 200 more cycles the mean growth is 0.46 with that haste, and 0.071 without."}}, "RPBE": {"outcomes": {"50 to 550 °C": "no growth of Ir, with solid C favoured", "575 to 650 °C": "no growth of Ir"}, "°C": [100, 150, 200, 250, 300, 350, 400], "Ir in a cycle": [0, 0, 0, 0, 0, 0, 0], "Ir from the precursor alone, with no sink for its carbon": [0, 0, 0, 0, 0, 0, 0], "Ir from the precursor alone, if its residues can form solids, and its carbon graphite, with no barrier": [0, 0.0072, 0.036, 0.32, 0.53, 0.47, 0.38], "C left in broken ligands by its first dose": [0, 0.23, 0.91, 0.76, 0.98, 0.93, 0.73], "at_400_°C_where_the_cycles_give_no_growth": {"left_on_each_nm2": {"C*": 1.7}, "most_limiting_step": "None was found within a few cycles, but making HCOOH* → HCO* + OH* ten times faster both ways helps later. Over the last 20 of 200 more cycles the mean growth is 0.011 with that haste, and 0.0017 without. No other step was followed so long."}}, "rev-vdW-DF2, if every adsorbate crowds every other": {"50 to 200 °C": "no growth of Ir, with solid C favoured", "225 to 300 °C": "self-limited growth, with solid C favoured", "325 to 650 °C": "unlimited growth, with solid C favoured"}}, "one_simulated_cycle": {"about": "Cycle 10 of rev-vdW-DF2's simulation at 275 °C, on each nm². Only the largest amounts are given.", "doses": [{"dose": "Ir(acac)(CO)2", "gases_given_off_less_taken_up": {"CO(g)": 3.2, "Ir(acac)(CO)2(g)": -1.4, "H2(g)": 1.1, "C2H2(g)": 0.13}, "left_after_its_purge": {"CH*": 4.6, "CH3C(C)O*": 2.3, "CH2C*": 0.23, "CHC*": 0.19, "C*": 0.051}}, {"dose": "HCOOH", "gases_given_off_less_taken_up": {"HCOOH(g)": -11000, "H2(g)": 11000, "CO2(g)": 11000, "CO(g)": 70, "H2O(g)": 64, "C2H4(g)": 0.97}, "left_after_its_purge": {"CH*": 5.1, "C*": 1.2}}]}, "simulated_window_up_to_400_°C": {"rev-vdW-DF2": "none", "r²SCAN+rVV10": "none", "optB88-vdW": "325 °C", "RPBE": "none", "agreement": "The functionals disagree on whether there is one.", "rev-vdW-DF2, if every adsorbate crowds every other": "none", "what the precursor's own deposition leaves of each window if its carbon can also become graphite with no barrier": {"optB88-vdW": "none"}, "self-limited growth, without the window's other conditions": {"rev-vdW-DF2": "225 to 300 °C", "r²SCAN+rVV10": "250 to 350 °C", "optB88-vdW": "225 to 325 °C", "RPBE": "none"}}}